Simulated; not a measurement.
{"formula": "Cu2Pt3O8", "space_group": "P-1", "property": "band gap", "method": {"name": "HSE06, without phonons or spin–orbit coupling, but for the values that name the coupling", "program": "dft", "known_error": "In our tests on nine magnetic oxides of copper, HSE06's gap was always wider than the measured one, by 1.4 eV on average."}, "notes": ["HSE06's band edges were sought on its k-mesh, at points where the ground state's bands lie at or near their edges, and where its own levels pointed to a narrower gap. So a place that symmetry doesn't fix is usually taken from those bands, and is only rough.", "That is with the moments along c, and is only an estimate, since a magnet's band edges may be other states in the two methods.", "Coordinates of k are in the reciprocal axes of the conventional cell.", "The remaining notes are on the crystal's structure and ground state.", "r²SCAN binds monovalent Cu in oxides too weakly against divalent Cu and the metal, by about 0.1 eV for each Cu atom in our test against measurement. So it makes Cu₂O unstable against CuO and Cu, though the real one is stable.", "r²SCAN can choose the wrong magnetic order, or give one to a crystal that really has none."], "caution": "The crystal's structure or ground state is in some doubt; see the notes after the results.", "structure": {"cell": {"a": 5.244, "b": 5.286, "c": 5.947, "alpha": 85.29, "beta": 66.23, "gamma": 82.05}, "sites": [["Cu", "2i", 0.2956, 0.0634, 0.3257], ["Pt", "1a", 0, 0, 0], ["Pt", "2i", 0.2489, 0.4945, 0.7444], ["O", "2i", 0.0813, 0.8477, 0.6706], ["O", "2i", 0.13, 0.6414, 0.0825], ["O", "2i", 0.3701, 0.3867, 0.4011], ["O", "2i", 0.3723, 0.1439, 0.8471]], "relaxed_in": "r²SCAN", "starting_structure": "a calculated one from the Alexandria database"}, "values": {"band_gap_eV": 2.29, "gap_type": "indirect", "valence_top_at": "zone-boundary point k = (0.5, 0, 0.5)", "conduction_bottom_at": "near k = (0.1, 0.1, −0.27)", "least_direct_gap_eV": 2.4, "least_direct_gap_at": "zone-boundary point k = (0.5, 0, 0.5)", "band_gap_with_spin_orbit_eV": 2.27, "sizes_of_the_largest_moments_within_atomic_spheres_μB": {"Cu": 0.71}}, "ground_state": {"method": "r²SCAN", "program": "dft", "energy_above_hull_meV_per_atom": 74, "band_gap_eV": 0.55, "band_gap_with_spin_orbit_eV": 0.53, "magnetic_order": "antiferromagnetic"}, "notes_on_the_results": {"notes": ["The gap with spin–orbit coupling is HSE06's, less the 0.02 eV that the coupling takes from the gap in r²SCAN on this structure.", "The remaining notes are on the crystal's structure and ground state.", "The crystal's relaxation began in space group C2/m with 13 atoms in the primitive cell, and didn't keep that symmetry.", "Against the structure on which the magnetic orders were first compared, the lowest one's relaxation strains the crystal by up to 8.7% and shifts atoms by up to 0.23 Å."]}, "run_times": {"this_property": ["HSE06 single point with band energies (13 atoms, 48 k-points, bands at 8 k-points, spin-polarised): 42 s on 16 vCPUs (AMD EPYC)."]}}